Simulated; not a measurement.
{"formula": "TiTaB", "space_group": "Cmcm", "property": "electric field gradients and quadrupole couplings", "method": {"name": "r²SCAN", "program": "dft", "known_error": "In our tests on 74 crystals, 83 quadrupole couplings of various elements lay typically 10% from the measured ones, and within 25% four times in five, though small ones can be far off."}, "notes": ["The gradients are for atoms at rest. Vzz is the tensor's principal value of largest size. A coupling is the size of eQVzz/h, for the isotope's tabulated quadrupole moment Q (Stone, IAEA, INDC(NDS)-0833, 2021).", "Spin–orbit coupling is left out, which can move the gradients at and beside Ta. In our tests it moved some heavy elements' by next to nothing, and Bi's in Bi₂Se₃ by over half."], "caution": "Some of these results are doubtful; see the notes after them.", "structure": {"cell": {"a": 3.293, "b": 15.553, "c": 3.075}, "sites": [["Ti", "4c", 0, 0.0799, 0.25], ["Ta", "4c", 0, 0.3047, 0.25], ["B", "4c", 0, 0.4693, 0.25]], "relaxed_in": "r²SCAN", "starting_structure": "a calculated one from the Alexandria database"}, "values": {"sites": {"Ti": {"Vzz_1e21_V_per_m2": -1.13, "asymmetry": 0.87, "isotope": "49Ti", "quadrupole_coupling_size_MHz": 6.73, "highest_NQR_line_MHz": 1.33}, "Ta": {"Vzz_1e21_V_per_m2": 3.43, "asymmetry": 0.7, "isotope": "181Ta", "quadrupole_coupling_size_MHz": 263, "highest_NQR_line_MHz": 53.5}, "B": {"Vzz_1e21_V_per_m2": 0.03}}}, "ground_state": {"method": "r²SCAN", "program": "dft", "energy_above_hull_meV_per_atom": 73, "magnetic_order": "none"}, "notes_on_the_results": {"notes": ["By Löwdin's projections, B's p orbital along the axis of Vzz holds 0.95 electrons, and the two across it 0.91 each on average. These counts move charge from anions to cations, so they compare only between sites with like neighbours, and to about 0.03 electron. In our tests an imbalance of under 0.2 electron followed the gradient poorly.", "At Ti and Ta, a coarser mesh of k-points may change the gradient by up to a quarter, or by 0.04 × 10²¹ V/m² where it is small.", "At B the asymmetry comes out as 0.48, with Vzz along a, and 11B's coupling and highest NQR line as 0.032 and 0.016 MHz. Only Vzz is given as a value, and it shows only that the gradient is near zero, since in a metal so small a one may be mostly the k-mesh's noise.", "Where the asymmetry is near 1, Vzz's sign and axis say little."]}, "run_times": {"this_property": ["r²SCAN single point with electric field gradients (6 atoms, 5,120 k-points): 14 s on 16 vCPUs (AMD EPYC).", "r²SCAN single point with electric field gradients (6 atoms, 2,240 k-points): 18 s on 4 vCPUs (AMD EPYC).", "r²SCAN single point (6 atoms, 1,200 k-points): 16 s on 4 vCPUs (AMD EPYC).", "Together these used 6.0 vCPU-minutes."]}}